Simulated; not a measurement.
{"formula": "B4C", "space_group": "R-3m", "property": "doping limits", "method": {"name": "r²SCAN supercells of the charged native defects, at one k-point, corrected for their size, and set against HSE06's band edges", "program": "VASP 6.6.1, with our DFT code for the band edges and the permittivity, and pydefect 0.10.1 for the correction", "known_error": "Where two crystals' limits differed by 0.75 eV or more, the one with the lower value had reached the higher measured carrier density in 26 of 26 p-type pairs, mostly against three oxides, and 36 of 47 n-type ones, and in wide gaps the limits can be too hopeful by 0.7 eV or more."}, "notes": ["The limits are from vacancies of B and C; interstitial B and C; the antisites B on C and C on B. Net charges are in brackets, with any spin. The elements' usual charges are no guide here, so each is taken with its electrons paired at growing charges of both signs, up to one that is too great for it, and beyond 4 only as far as its ions' full charges lead. Unpaired electrons are tried where one of those states has a level for them. A listed state needn't be the defect's stable one anywhere in the gap, and at a high charge may include carriers that the host traps beside it. A defect that rebuilds its bonds in a way that wasn't calculated may cost less, which would make a limit too hopeful. The supercell has 120 atoms, and its images lie 10.3 Å apart. There, at one mean-value k-point, away from Γ, VASP relaxed 112 defect structures with PBEsol, and then, with r²SCAN, each defect's best at each charge that it held. A relaxation stops, often at its first step in the second functional, once it is predicted to gain under 4 meV more in the first or 8 meV in the second, and that gain is counted. One that runs out of steps may have up to 50 meV left. The size correction (after Kumagai and Oba) uses a static permittivity of 7.9 to 10.4 by axis.", "A limit is the Fermi level at which the first of these native defects costs nothing, and says nothing of whether a dopant dissolves or is shallow.", "The remaining notes are on the crystal's structure and ground state.", "A real form can lie above another if it is made at high pressure or temperature. DFT can also misrank two forms, as r²SCAN puts rutile above anatase, and hcp Co above bcc.", "The gap in r²SCAN is typically 20 to 30% too narrow, by our tests."], "caution": "Some of these results are doubtful; see the notes after them.", "structure": {"cell": {"a": 5.632, "c": 12.076}, "sites": [["B", "18h", 0.1079, 0.8921, 0.3861], ["B", "18h", 0.166, 0.834, 0.1404], ["C", "3a", 0, 0, 0], ["C", "6c", 0, 0, 0.1098]], "relaxed_in": "r²SCAN", "starting_structure": "a calculated one from the Alexandria database"}, "values": {"host_band_gap_eV": 2.53, "p_type_limit_above_valence_band_eV": 0.46, "n_type_limit_below_conduction_band_eV": 2.4, "growth_for_these_limits": "the only one that competing phases leave"}, "ground_state": {"method": "r²SCAN", "program": "our DFT code", "energy_above_hull_meV_per_atom": 78, "magnetic_order": "none"}, "notes_on_the_results": {"notes": ["Its two limits cross in one growth, so at every Fermi level some native defect's formation energy is below zero, and by these energies the crystal would disorder or decompose in that growth.", "Aligned by the mean electrostatic potential, HSE06's valence-band top lies 0.54 eV below r²SCAN's, and its conduction-band bottom 0.18 eV above r²SCAN's, whose gap is 1.80 eV with the supercell's settings. The chemical potentials are bounded by the crystal's competing phases, calculated in our DFT code with r²SCAN at 0 K. Any lower form of its own formula is ignored. These energies put the crystal 36 meV per atom above its competing phases of other formulas, so it is taken as level with them, which narrows the chemical potentials' range or fixes them.", "p-type limit: 0.46 eV, counted from the valence-band top into the gap. With the Fermi level there, C on B (+) costs nothing. This is with chemical potentials, counted from the elements at 0 K, of −0.11 eV for B and 0.00 eV for C, in equilibrium with elemental C and solid B₁₃C₂ from the Materials Project.", "In that growth, with the Fermi level at the valence-band top, the formation energies, in the order in which the donors would pin it, are −0.46 eV for C on B (+), −0.36 eV for B on C (+), 2.34 eV for interstitial B (3+), 1.17 eV for interstitial B (+), 2.93 eV for interstitial B (2+, spin 1/2), 3.03 eV for interstitial C (2+), 4.99 eV for the B vacancy (3+), 5.04 eV for interstitial C (3+, spin 1/2), 6.96 eV for interstitial C (4+), 4.22 eV for the B vacancy (2+, spin 1/2), 3.21 eV for interstitial C (+, spin 1/2) and 3.69 eV for the B vacancy (+). Where a defect costs more at a greater charge, by these energies it never takes that charge with the Fermi level in the gap. C on B (+) has 6 B at 1.69 to 1.80 Å, where B had 6 B at 1.71 to 1.82 Å.", "n-type limit: 2.40 eV, counted from the conduction-band bottom into the gap. With the Fermi level there, B on C (−) costs nothing. This is in the same growth.", "In that growth, with the Fermi level at the conduction-band bottom, the formation energies, in the order in which the acceptors would pin it, are −2.40 eV for B on C (−), −0.82 eV for the C vacancy (2−), 1.99 eV for interstitial B (2−, spin 1/2), 1.15 eV for the C vacancy (−, spin 1/2), 4.54 eV for the B vacancy (3−), 3.50 eV for the B vacancy (2−, spin 1/2), 4.12 eV for interstitial C (2−), 2.63 eV for C on B (−), 3.35 eV for the B vacancy (−), 3.63 eV for interstitial C (−, spin 1/2) and 11.38 eV for interstitial B (−). Where a defect costs more at a greater charge, by these energies it never takes that charge with the Fermi level in the gap. For a lower form of interstitial C (2−) there is only a rough estimate from PBEsol, by which it would pin the Fermi level later. B on C (−) has 2 C at 1.44 Å, where C had 2 C at 1.33 Å.", "HSE06 often falls short in a gap this wide. DD-RSH-CAM, a hybrid whose exact exchange follows the crystal's screening in r²SCAN, puts the band edges 2.7 eV apart, by our DFT code and without spin–orbit coupling. With its edges in place of HSE06's, the same defects would give a p-type limit of 0.37 eV and an n-type limit of 2.63 eV. In our tests on four oxides and nitrides, published n-type limits lay within about 0.2 eV of DD-RSH-CAM's, and three p-type ones between the two hybrids'.", "The C vacancy (2+), the C vacancy (+), B on C (3+), B on C (2+), C on B (3+) and C on B (2+) are left out, since each doesn't hold that charge here, and takes electrons from the valence band or from distant atoms. The C vacancy (4−), the C vacancy (3−), interstitial B (3−), interstitial C (4−), interstitial C (3−), B on C (3−), B on C (2−), C on B (3−) and C on B (2−) are left out, since each doesn't hold that charge here, and gives electrons to the conduction band or to distant atoms. Whether a defect holds a charge was tested only in PBEsol or r²SCAN, so a state that is left out might be held with the Fermi level between r²SCAN's band edge and HSE06's. The p-type limit lies beyond r²SCAN's own band edge, so such a state could pin the Fermi level sooner. A hole or an electron in a wide orbital that is made of a band's own states is taken to move with that band's edge from r²SCAN to HSE06. The formation energies above include that change, which is 1.09 eV for the B vacancy (3+), 0.54 eV for the B vacancy (2+, spin 1/2), 1.09 eV for interstitial C (4+), 0.36 eV for the B vacancy (3−), 0.54 eV for the C vacancy (−, spin 1/2), 0.73 eV for interstitial B (−), 0.36 eV for interstitial C (2−) and 0.36 eV for C on B (−).", "The remaining notes are on the crystal's structure and ground state.", "The crystal lies 78 meV per atom above another structure of this formula, one from the Materials Project in space group Cm."]}, "run_times": {"this_property": ["Our DFT code, r²SCAN single point (15 atoms, 80 k-points): 3 s on 4 vCPUs (AMD EPYC).", "Our DFT code, HSE06 single point with band energies (15 atoms, 80 k-points, bands at 5 k-points): 31 s on 16 vCPUs (AMD EPYC).", "Our DFT code, r²SCAN single point with band energies (15 atoms, 175 k-points, bands at 4 k-points): 7 s on 4 vCPUs (AMD EPYC).", "Our DFT code, r²SCAN DFPT Γ-point phonons, permittivity and Born charges with their ground state (15 atoms, 175 k-points, further k-points of its own for the field's response): 18 s on 16 vCPUs (AMD EPYC).", "pydefect, finite-size charge corrections, 136 runs: 2 to 3 s each on 4 vCPUs, summing to 5.0 min.", "Our DFT code, r²SCAN DFPT permittivity and Born charges with their ground state (15 atoms, 175 k-points, further k-points of its own for the field's response): 9 s on 16 vCPUs (AMD EPYC).", "Our DFT code, RPA@r²SCAN dielectric matrix at one q-point with its ground state (15 atoms, 4 k-points, 993 empty bands, 150 eV screening cutoff): 6 s on 16 vCPUs (AMD EPYC).", "Our DFT code, DD-RSH-CAM single point (15 atoms, 80 k-points): 11 s on 16 vCPUs (AMD EPYC).", "Our DFT code, DD-RSH-CAM's screened stand-in single point with band energies (15 atoms, 80 k-points, bands at 5 k-points): 40 s on 16 vCPUs (AMD EPYC).", "Its runs, timed or not, include those on the perfect crystal, and any on an element, but not those behind its hull of competing phases."]}}